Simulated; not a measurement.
{"material": "Im-3m Nb(110) on P4/mmm PdHg(101)", "family": "joints between two conductors", "design": {"substrate": "PdHg", "film": "Nb", "fit": 1}, "method": "One abrupt interface between two stoichiometric slabs in vacuum, at 0 K, with the film strained to the substrate. Indices are on the axes of each space group's standard setting. Each crystal was relaxed beforehand in r²SCAN+rVV10 in VASP. The learned potential PET-MAD ranked its faces and endings, and with D3 chose the arrangement, and but for magnetic metals and some other magnets set the film's thinning and inner displacements and each slab's far face, which DFT holds as they are. r²SCAN+rVV10 in our DFT code (PAW, 480 eV, dipole correction) relaxed up to 6 Å on each side of the interface, and the same atoms of each slab alone, for up to three pairs of endings. The values are those of the pair with the highest work of separation less the cost of its two cuts, which is the potential's less what the bare slabs gain in DFT.", "check_against_measurements": {"summary": "The works were compared with published values for 30 pairs. The 6 pairs of solid elements, whose values rest on estimated surface energies, were 0.27 J/m² off (root mean square), but the 24 of a metal on a carbide, nitride or boride, mostly measured as liquid drops and then raised by 28% (the median by which the solid metals' calculated surface energies exceed their liquids' measured surface tensions), were 1.3 J/m² too high on average, and their differences hardly beat predicting none (1.15 against 1.26 J/m²). The work functions of 41 faces, nearly all of elements, were 0.31 eV off, and 0.11 eV too low on average. Works between other compounds, and the distance, are unchecked. About a fifth of the library was added after this comparison: most of its magnets, ordered alloys and semimetals, every crystal of over 24 atoms, and those with Pr, Nd or a noble gas.", "properties": {"work of separation": {"bar": "missed, with an error in a change of 1.18 J/m², against a bar of 0.45 and 1.44 for predicting no change", "least_change_taken_as_resolved": "1.45 J/m²"}, "contact potential": {"bar": "missed, with an error in a change of 0.41 eV, against a bar of 0.30 and 0.82 for predicting no change", "least_change_taken_as_resolved": "0.45 eV"}}}, "warnings": ["Nothing tests how far the two crystals would react in time, or whether this interface could be grown. Other faces, endings or oxygen contents can give very different values."], "caution": "Some of these results are doubtful; see the notes after them.", "substrate": {"formula": "PdHg", "space_group": "P4/mmm", "lattice_lengths_A": [3.03, 3.03, 3.791], "face": "(101)", "cells_in_the_ending": 1, "outer_planes_before_relaxing": "PdHg, PdHg at 2.4 Å", "on_the_relaxed_bare_face": "each element's outermost atom lies at a depth of 0.0 Å for Hg and 0.3 Å for Pd", "bare_work_function_eV": 4.71}, "film": {"formula": "Nb", "space_group": "Im-3m", "lattice_lengths_A": [3.294, 3.294, 3.294], "face": "(110)", "cells_in_the_ending": 1, "outer_planes_before_relaxing": "Nb, Nb at 2.3 Å", "note": "The lattice lengths are the unstrained crystal's, and the bare levels the strained film's.", "bare_work_function_eV": 4.76}, "fit": "8 cells of Nb(110) on 4 of PdHg(101), with [1-11] along [1-1-1], in 58.8 Å² and 80 atoms; the film is strained by +0.6% and −4.7% in the plane and +3.4% along its normal", "values": {"work_of_separation_J_per_m2": 3.49, "shortest_distance_across_A": 2.66, "contact_potential_eV": 0.05}, "standard_errors": {}, "definitions": {"work_of_separation_J_per_m2": "The energy to part the interface into two relaxed slabs, with the film still strained.", "shortest_distance_across_A": "The shortest distance between an atom of the substrate and one of the film.", "contact_potential_eV": "The film's work function less the substrate's, on the bare faces that join."}, "search": ["the learned potential PET-MAD, with D3's dispersion, relaxed 32 placings, and has a work of separation of 3.55 J/m² for this one", "PdHg ends, before relaxing and in one cell of its face, in PdHg, PdHg at 2.4 Å", "PdHg's (101) is (111) on the fcc-like axes that are often used for it"], "other_endings": [], "bonding": "shortest distance across 2.66 Å (Nb–Pd, the film's atom first); contacts within 1.17 times their covalent radii and 0.7 Å of both atoms' shortest: Nb–Pd 23.8 per nm² at 2.66–3.22 Å, Nb–Hg 20.4 per nm² at 2.89–3.32 Å", "structure": {"cell_A": [[3.03, 4.853, 0.0], [-9.09, 4.853, 0.0], [0.0, 0.0, 34.56]], "symbols": "Pd Hg Pd Hg Pd Hg Pd Hg Pd Hg Pd Hg Pd Hg Pd Hg Pd Hg Pd Hg Pd Hg Pd Hg Pd Hg Pd Hg Pd Hg Pd Hg Pd Hg Pd Hg Pd Hg Pd Hg Nb Nb Nb Nb Nb Nb Nb Nb Nb Nb Nb Nb Nb Nb Nb Nb Nb Nb Nb Nb Nb Nb Nb Nb Nb Nb Nb Nb Nb Nb Nb Nb Nb Nb Nb Nb Nb Nb Nb Nb", "substrate_atoms": 40, "positions_from_the_learned_potential_A": [[-6.07, 6.87, 6.81], [-7.58, 4.41, 6.54], [-6.06, 8.85, 9.05], [-4.55, 6.39, 9.07], [-6.06, 5.92, 11.4], [-4.54, 8.35, 11.4], [-6.01, 7.92, 13.7], [-4.54, 5.53, 13.83], [-5.89, 5.79, 16.32], [-4.43, 8.21, 16.1], [-3.04, 6.87, 6.81], [-4.55, 4.41, 6.54], [-6.06, 4.0, 9.05], [-1.52, 6.39, 9.07], [-3.03, 5.92, 11.4], [-4.54, 3.5, 11.4], [-3.02, 7.92, 13.7], [-1.55, 5.5, 13.8], [-3.17, 5.34, 16.32], [-4.64, 2.92, 16.1], [-0.01, 2.02, 6.81], [1.51, 4.41, 6.54], [-0.0, 4.0, 9.05], [-7.58, 6.39, 9.07], [-0.0, 1.07, 11.4], [1.51, 3.5, 11.4], [0.01, 3.09, 13.81], [-7.54, 5.57, 13.8], [0.48, 1.24, 16.32], [1.84, 3.67, 16.07], [-3.04, 2.02, 6.81], [-1.52, 4.41, 6.54], [-3.03, 4.0, 9.05], [-1.52, 1.54, 9.07], [-0.0, 5.92, 11.4], [-1.51, 3.5, 11.4], [-3.07, 3.07, 13.69], [1.52, 5.54, 13.78], [-0.44, 5.04, 16.3], [-1.8, 2.62, 16.08], [-3.77, 6.75, 28.02], [-4.34, 8.27, 25.73], [-3.77, 6.76, 23.32], [-4.36, 8.27, 20.93], [-3.78, 6.78, 18.57], [-5.29, 4.33, 28.02], [-5.86, 5.85, 25.73], [-5.29, 4.33, 23.32], [-5.87, 5.85, 20.93], [-5.28, 4.34, 18.58], [-7.94, 4.93, 28.02], [0.58, 1.6, 25.73], [-7.94, 4.94, 23.32], [0.56, 1.61, 20.89], [-7.93, 4.89, 18.6], [-6.42, 7.36, 28.02], [2.1, 4.03, 25.73], [-6.42, 7.36, 23.32], [2.09, 4.03, 20.89], [-6.44, 7.34, 18.58], [1.53, 5.54, 28.02], [-2.07, 2.21, 25.73], [1.53, 5.54, 23.32], [-2.06, 2.22, 20.89], [1.53, 5.56, 18.47], [0.01, 3.12, 28.02], [-0.55, 4.63, 25.73], [0.01, 3.12, 23.32], [-0.54, 4.63, 20.89], [0.01, 3.14, 18.47], [-1.12, 6.15, 28.02], [-4.72, 2.81, 25.73], [-1.12, 6.15, 23.32], [-4.71, 2.83, 20.93], [-1.12, 6.23, 18.6], [-2.64, 3.72, 28.02], [-3.2, 5.24, 25.73], [-2.64, 3.72, 23.32], [-3.2, 5.25, 20.92], [-2.62, 3.78, 18.58]], "relaxed_positions_A": [[-6.07, 6.87, 6.81], [-7.58, 4.41, 6.54], [-6.06, 8.85, 9.05], [-4.55, 6.39, 9.07], [-6.06, 5.92, 11.4], [-4.54, 8.35, 11.4], [-6.03, 7.88, 13.71], [-4.54, 5.5, 13.84], [-5.89, 5.78, 16.36], [-4.43, 8.21, 16.11], [-3.04, 6.87, 6.81], [-4.55, 4.41, 6.54], [-6.06, 4.0, 9.05], [-1.52, 6.39, 9.07], [-3.03, 5.92, 11.4], [-4.54, 3.5, 11.4], [-3.03, 7.89, 13.7], [-1.55, 5.48, 13.8], [-3.17, 5.31, 16.36], [-4.64, 2.89, 16.11], [-0.01, 2.02, 6.81], [1.51, 4.41, 6.54], [-0.0, 4.0, 9.05], [-7.58, 6.39, 9.07], [0.0, 1.07, 11.4], [1.51, 3.5, 11.4], [0.0, 3.07, 13.81], [-7.55, 5.53, 13.81], [0.48, 1.25, 16.34], [1.84, 3.67, 16.08], [-3.04, 2.02, 6.81], [-1.52, 4.41, 6.54], [-3.03, 4.0, 9.05], [-1.52, 1.54, 9.07], [0.0, 5.92, 11.4], [-1.51, 3.5, 11.4], [-3.07, 3.06, 13.7], [1.52, 5.51, 13.78], [-0.45, 5.0, 16.32], [-1.81, 2.58, 16.09], [-3.77, 6.76, 28.08], [-4.34, 8.28, 25.79], [-3.77, 6.77, 23.38], [-4.35, 8.28, 20.98], [-3.79, 6.77, 18.59], [-5.29, 4.34, 28.08], [-5.85, 5.86, 25.79], [-5.29, 4.34, 23.38], [-5.87, 5.86, 20.98], [-5.26, 4.34, 18.6], [-7.94, 4.94, 28.08], [0.58, 1.61, 25.79], [-7.94, 4.95, 23.38], [0.57, 1.61, 20.95], [-7.92, 4.91, 18.61], [-6.42, 7.37, 28.08], [2.1, 4.04, 25.79], [-6.42, 7.37, 23.38], [2.09, 4.03, 20.95], [-6.43, 7.34, 18.58], [1.53, 5.55, 28.08], [-2.07, 2.22, 25.79], [1.53, 5.55, 23.38], [-2.06, 2.22, 20.95], [1.53, 5.55, 18.5], [0.02, 3.12, 28.08], [-0.55, 4.64, 25.79], [0.02, 3.13, 23.38], [-0.53, 4.64, 20.95], [0.02, 3.12, 18.49], [-1.12, 6.16, 28.08], [-4.72, 2.82, 25.79], [-1.12, 6.16, 23.38], [-4.71, 2.83, 20.98], [-1.13, 6.2, 18.6], [-2.63, 3.73, 28.08], [-3.2, 5.25, 25.79], [-2.63, 3.73, 23.38], [-3.19, 5.25, 20.98], [-2.62, 3.76, 18.59]], "largest_force_eV_per_A": 0.062}, "notes_on_the_results": {"warnings": ["The joined cell has rearranged, moving an atom of Pd in PdHg by 1.4 Å, and another search could end elsewhere."]}, "run_times": ["structure search with the learned potential PET-MAD and D3 (80 atoms): 108 s on 16 vCPUs (AMD EPYC).", "r²SCAN+rVV10 relaxation of a slab in our DFT code, 3 runs (40 to 80 atoms): 39 to 221 s each on 16 vCPUs (AMD EPYC).", "r²SCAN+rVV10 single point of a slab in our DFT code, 3 runs (40 to 80 atoms): 44 to 213 s each on 16 vCPUs (AMD EPYC, Intel Xeon)."]}